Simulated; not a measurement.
{"formula": "Ca3PtAl3Si2", "space_group": "P-62m", "property": "orbital make-up of the electronic states", "method": {"name": "r²SCAN, with Löwdin's projections of the states", "program": "our DFT code", "known_error": "In our tests on 61 crystals, our DFT code and VASP agreed within 0.05 eV on a centre and 1 point on a share nine times in ten, but another choice of orbitals often changes a share by 10 to 60% of itself, and typically moves a centre by 0.1 eV, or by 0.3 for an early metal's d and 0.7 for a metal's p."}, "notes": ["Our DFT code projects the states on free atoms' orbitals, made orthogonal by Löwdin's method, and our own script averages over energy, so counts and shares are approximate.", "A shell's centre is the mean energy of the middle 80% of its filled states, over all its element's atoms, and its marks are the means around their 10% and 90% points. Its count includes its share of the bonds, so a formally empty shell has one too.", "Energies are from the Fermi level, and states are counted down to −12 eV, or −17 for Al 3p and Si 3p. A shell may have gaps between its marks, so its centre is a mean and needn't be a level. Weight in a distant band can pull a mark far out, and the centre too.", "Densities of states are of both spins, and are converged to about 5%, except beside narrow peaks and in dips. Those at the Fermi level are averaged over about 0.1 eV, so beside a steep edge they take in its tail.", "The rest of the states lies in shells that aren't named, such as most elements' outer s, or in no orbital, as between the atoms. Most metals' empty p shells aren't projected on, so their neighbours' counts and shares take in part of that weight.", "The empty d shell of Ca is projected on for the shares, and not for the counts.", "The d shell of Ca is wide enough to take in part of the neighbours' states, so its weight at the Fermi level can be too high.", "These states are calculated without spin–orbit coupling, which would split Pt 5d."], "structure": {"cell": {"a": 6.898, "c": 4.347}, "sites": [["Ca", "3f", 0.4261, 0, 0], ["Pt", "1a", 0, 0, 0], ["Al", "3g", 0.7665, 0, 0.5], ["Si", "2d", "1/3", "2/3", 0.5]], "relaxed_in": "r²SCAN", "starting_structure": "a calculated one from the Open Quantum Materials Database"}, "values": {"filled_shells": {"Pt 5d": {"electrons_per_atom": 9.1, "centre_eV": -3.39, "lower_mark_eV": -4.6, "upper_mark_eV": -2.2}, "Al 3p": {"electrons_per_atom": 2.4, "centre_eV": -2.99, "lower_mark_eV": -7.4, "upper_mark_eV": -0.3}, "Si 3p": {"electrons_per_atom": 3.6, "centre_eV": -1.92, "lower_mark_eV": -4.6, "upper_mark_eV": -0.5}}, "states_at_the_fermi_level_per_eV_per_atom": 0.34, "mean_states_per_eV_per_atom_in_ranges_from_the_fermi_level": {"−1.5 to 0 eV": 0.54, "−0.3 to 0 eV": 0.62, "0 to 0.3 eV": 0.21, "0 to 1.5 eV": 0.2}, "shares_at_the_fermi_level_percent": {"Al 3p": 33, "Ca 3d": 27, "Si 3p": 24, "Pt 5d": 3, "the rest": 13}, "states_at_the_fermi_level_per_eV_per_atom_of_its_element": {"Ca 3d": 0.28, "Pt 5d": 0.1, "Al 3p": 0.33, "Si 3p": 0.37}}, "ground_state": {"method": "r²SCAN", "program": "our DFT code", "energy_above_hull_meV_per_atom": 18, "magnetic_order": "none"}, "notes_on_the_results": {"notes": ["Within 1.5 eV of the Fermi level the density of states, per eV and atom and averaged over about 0.1 eV, is highest (0.69) at −0.20 eV. Within 1.5 eV of the Fermi level it is lowest (0.033) at +0.90 eV."]}, "run_times": {"this_property": ["Our DFT code, r²SCAN single point with density of states, 2 runs (9 atoms, 288 k-points, 1,815-point k-mesh for the density of states): 41 to 44 s each on 4 vCPUs (AMD EPYC).", "Of these, the runs added for the analysis of the shells (methods run: r²SCAN) used 2.7 vCPU-minutes.", "Of these, the runs added for the analysis of the Fermi level (methods run: r²SCAN) used 2.9 vCPU-minutes.", "A calculation may also rest on runs that weren't added for it."]}}